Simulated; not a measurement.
{"formula": "LiPuCl5", "space_group": "C2/c", "property": "magnetic ordering temperature, exchange couplings and magnons", "method": {"name": "r²SCAN+U (U = 1 eV on Pu) fit to collinear orders' energies, with a classical Monte Carlo", "program": "The DFT code and UppASD 6.0.2", "known_error": "Our tests had too few crystals with such spins to give its error."}, "notes": ["These values belong to the calculated collinear order, which may well not be the real one, and another order would have others.", "The couplings are from the energies of collinear orders, with the relaxed crystal held. 12 runs were made, in cells of up to 28 atoms. The k-meshes have 16 to 30 points.", "The Curie–Weiss temperature is much rougher than an ordering temperature, and can have the wrong sign where couplings compete.", "With the same couplings, quantum spins S would have mean-field and Curie–Weiss temperatures (S + 1)/S times as large as these classical ones.", "With a U the couplings and magnons may still be too strong. Classical spins order too low, which can hide that in the temperature.", "The remaining notes are on the crystal's structure and ground state.", "r²SCAN+U can choose the wrong magnetic order, or give one to a crystal that really has none."], "caution": "The crystal's structure or ground state is in some doubt; see the notes after the results.", "values": {"curie_temperature_K": null}, "structure": {"cell": {"a": 10.42, "b": 9.506, "c": 9.861, "beta": 118.09}, "sites": [["Li", "4e", 0, 0.1352, 0.25], ["Pu", "4c", 0.25, 0.25, 0], ["Cl", "4e", 0, 0.678, 0.25], ["Cl", "8f", 0.1191, 0.2971, 0.1606], ["Cl", "8f", 0.1645, -0.0076, 0.9691]], "relaxed_in": "r²SCAN+U (U = 1 eV on Pu)", "starting_structure": "a calculated one from the Alexandria database"}, "ground_state": {"method": "r²SCAN+U", "program": "dft", "energy_above_hull_meV_per_atom": 34, "magnetic_order": "ferromagnetic", "kind_of_order_is_decided_in_this_method": false}, "notes_on_the_results": {"notes": ["Because of the f moments of Pu, none of the figures below is given as a value.", "They are fitted to E = −Σ J e·e over pairs of unit vectors, so a positive J favours parallel spins. There are 5 couplings, out to 8.7 Å, which take in those of longer bonds. Of the couplings, 1 is too small to tell from none, and taken as none. The fit misses the energies by 0.02 meV per spin, where those energies span 4.1 meV per spin. The spins are Pu 4.0 μB, by the orders' net moments. Spin–orbit coupling is left out, and the functional describes the f moments of Pu badly, so what follows may be far from the truth.", "The chief couplings in meV, each with the first atom's number of such neighbours: Pu–Pu +1.87 (2 at 5.22 Å), −0.02 (4 at 6.85 Å), +0.12 (2 at 7.05 Å), +0.04 (2 at 8.70 Å).", "All of one atom's couplings add up to: Pu +3.98 meV.", "In the model this order is stable against every small turn, so no spiral, canting or other order lies lower.", "In a classical Monte Carlo (UppASD) it orders at 5.1 K, against 15 K in mean field. The Curie–Weiss temperature is +15 K for these classical spins.", "Magnons, by UppASD's linear spin-wave theory without anisotropy: their band is 4.0 meV wide, and the stiffness D of ħω = Dq² is 3.7 meV Å², the geometric mean of three principal values that run from 0.96 to 26. That is an exchange stiffness A of 0.03 pJ/m.", "The remaining notes are on the crystal's structure and ground state.", "The ground state's moments on plutonium are the spins alone, without the orbital moments that spin–orbit coupling brings. The real moments on plutonium, and their order, may be quite different, or they may vanish.", "The magnetic order is undecided, since the lowest states are too close to rank with confidence.", "The gap depends on the order: in r²SCAN+U and on the same k-points, another state, with opposed spins and no net moment, has a gap that is 0.12 eV wider."]}, "run_times": {"this_property": ["r²SCAN+U single point, 11 runs (spin-polarised): from 22 s (14 atoms, 30 k-points) to 90 s (28 atoms, 18 k-points) on 16 vCPUs (Intel Xeon), summing to 12 min.", "r²SCAN+U single point (14 atoms, 30 k-points, spin-polarised): 85 s on 4 vCPUs (Intel Xeon).", "UppASD, classical Heisenberg Monte Carlo temperature scan with the model's ground state and spin waves (2 spins and 10 couplings per cell, supercells of some thousands of spins): 23 s on 16 vCPUs (AMD EPYC).", "Together these used 3.3 vCPU-hours."]}}